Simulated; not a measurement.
{"formula": "CuZn2GaSe4", "space_group": "I-42m", "property": "point defect", "of": {"defect": "Mg on Ga's site"}, "method": {"name": "HSE06 supercell at one k-point, with the atoms held where r²SCAN left them after a search in PBEsol, and corrected for its size", "program": "VASP 6.6.1, with our DFT code for the band gap and the permittivities, and pydefect 0.10.1 for the correction", "known_error": "Only two deep acceptors' levels were checked, which were 0.06 and 0.13 eV deeper than measured."}, "notes": ["Charges from +1 to −1 were calculated, in a supercell of 48 atoms whose images lie 10.5 Å apart. There, at one mean-value k-point, away from Γ, VASP relaxed seven defect structures with PBEsol, and then, with r²SCAN, the best at each charge that the defect held. A relaxation stops, often at its first step in the second functional, once it is predicted to gain under 4 meV more in the first or 8 meV in the second, and that gain is counted. One that runs out of steps may have up to 50 meV left. The size correction (after Kumagai and Oba) uses a static permittivity of 10.3 to 10.5 by axis.", "Only the nearest neighbours are listed, so longer bonds may be left out.", "The remaining notes are on the crystal's structure and ground state.", "r²SCAN puts Cu's and Ag's filled d levels too high, so such a compound's gap is typically 0.6 to 1.1 eV too narrow, and can close."], "caution": "Some of these results are doubtful; see the notes after them.", "structure": {"cell": {"a": 5.641, "c": 11.197}, "sites": [["Cu", "2a", 0, 0, 0], ["Zn", "4d", 0, 0.5, 0.25], ["Ga", "2b", 0, 0, 0.5], ["Se", "8i", 0.2492, 0.2492, 0.1226]], "relaxed_in": "r²SCAN", "starting_structure": "a calculated one from the Materials Project"}, "values": {"host_band_gap_eV": 1.8, "stable_charges": [0, -1], "transition_levels": [{"charges": "0/-1", "above_valence_band_eV": null, "below_conduction_band_eV": null}]}, "ground_state": {"method": "r²SCAN", "program": "our DFT code", "energy_above_hull_meV_per_atom": 4, "magnetic_order": "none"}, "notes_on_the_results": {"notes": ["VASP then ran HSE06 on two of the defect's structures and on the perfect cell, with the atoms held. Those are the states that were stable in r²SCAN or might become so, and the hybrid hasn't tested any other charge. The valence-band top is the perfect cell's highest level, moved by r²SCAN's step from its k-point to the true top, and the gap of 1.8 eV is HSE06's by our DFT code.", "A carrier is widely spread in the hybrid. In so small a cell its exchange with itself and the size correction then make its level too deep, so that isn't settled. In our tests such acceptors came out 0.15 to 0.35 eV deeper than measured.", "As the Fermi level rises through the gap, the defect's charge goes from 0 to −1. (0/−1) isn't settled, and came out 0.23 eV above the valence-band top and 1.57 eV below the conduction-band bottom. No positive state was found to be stable in the gap.", "Counting from the valence-band top, the study from r²SCAN's energies, in the same gap, has (0/−1) shallow, about 0.06 eV from the valence-band top by a hydrogen-like model.", "At a charge of −1, it has 4 Se at 2.51 Å, where Ga had 4 Se at 2.43 Å. At a charge of 0, with one unpaired electron and 48% of the atoms' spin on three Cu and four Se, it has 4 Se at 2.53 Å, where Ga had 4 Se at 2.43 Å.", "At a charge of 0 a carrier has a wide orbital, which in so small a cell gains up to 0.12 eV too much by exchange with itself, so it may be bound that much less."]}, "run_times": {"this_property": ["Our DFT code, r²SCAN single point (8 atoms, 75 k-points): 8 s on 4 vCPUs (Intel Xeon 6975P-C).", "Our DFT code, HSE06 single point (8 atoms, 75 k-points): 33 s on 16 vCPUs (AMD EPYC).", "Our DFT code, r²SCAN single point with band energies (8 atoms, 5×5×5 k-mesh, bands at 4 k-points): 11 s on 4 vCPUs (AMD EPYC).", "Our DFT code, r²SCAN DFPT Γ-point phonons, permittivity and Born charges with their ground state (8 atoms, 147 k-points, 8×8×8 k-mesh for the density and further k-points of its own for the field's response): 67 s on 16 vCPUs (AMD EPYC).", "pydefect, finite-size charge corrections, 7 runs: 2 to 3 s each on 4 vCPUs (AMD EPYC), summing to 15 s.", "Its runs, timed or not, include those on the perfect crystal, and the semilocal search for the defect's structures."]}}